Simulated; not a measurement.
{"material": "amorphous SiO₂/largely crystalline HfO₂ with an oxide layer of 50% Ce and 50% Nb", "family": "dipole layers between amorphous silica and largely crystalline hafnia", "design": {"dopant": "Nb", "codopant": "Ce", "share": 50}, "added_cations_1e14_per_cm2": {"Ce": 3.63, "Nb": 3.63}, "method": "Learned potentials made this structure. NEP89 quenched the two films, and PET-MAD relaxed them, and then, with every mass set to 25 u, melted the middle of the stack at 5000 K, held it at 3200 K for 4.5 ps, cooled it to 1400 K in 9 ps and then to 100 K, and relaxed it. r²SCAN at 500 eV (PAW, Γ point, dipole correction) then relaxed it for up to 12 steps, towards 0.12 eV/Å. Atoms tagged 0 stayed where the potentials put them, and those tagged 2 moved as one body. The undoped stacks' and crystalline oxides' values were calculated beforehand in the DFT code, with the same PAW files. A threshold shift is the vacuum step of a blank, which is the same stack with a layer of HfO₂, less this stack's.", "check_against_measurements": "This method missed its check: for six elements, differences between mean shifts were 0.32 V off, where 0.25 was allowed and predicting no change gives 0.44. That supports a large change's direction, and not its size. The other quantities are unchecked. No measured shift was compared for Ce. No measured shift was compared for Nb.", "limits": "There is no silicon channel, gate metal or fixed charge, and the layer was put at the interface by hand. The potentials have no explicit long-range electrostatics. PET-MAD's energies favour large dipoles more than r²SCAN's do, so it probably exaggerates differences between layers. The slab's free faces can set its gap. The melt's height is fixed by an assumed volume for each oxide, which the added thickness mostly repeats.", "note": "This is one small glass. Its step scatters from glass to glass by 0.6 to 1.2 V, depending on the layer, so only the mean of many is a prediction. A state's shares are as the DFT code divides it among the atoms, and another division would give other shares.", "zero_of_the_shifts": "The blank only adds HfO₂ to HfO₂, which should shift nothing, yet its vacuum step lies 0.26 ± 0.05 V from that of the stack with no layer, for an unknown cause. So the zero of these shifts is unsure by about that much, and those from the blank were mostly more negative than the measured ones.", "threshold_shift_of_all_cells_V": {"mean": -0.477, "standard_error": 0.052, "cells": 123, "mean_from_the_stack_with_no_layer": -0.204}, "r2SCAN": {"vacuum_step_hafnia_less_silica_eV": -1.334, "slab_gap_eV": 1.705, "highest_filled_state_shares": {"Si": 0.01, "O": 0.93, "Hf": 0.02, "Nb": 0.0, "Ce": 0.03}, "lowest_empty_state_shares": {"Si": 0.0, "O": 0.03, "Hf": 0.0, "Nb": 0.0, "Ce": 0.96}, "threshold_shift_V": 0.067, "largest_force_left_eV_per_angstrom": 0.078, "dopants": {"Ce": {"effective_coordination_number": 5.21, "oxygen_bond_angstrom": 2.244, "share_of_its_oxygens_on_Si": 0.33, "share_of_its_oxygens_on_Hf": 0.43}, "Nb": {"effective_coordination_number": 4.71, "oxygen_bond_angstrom": 1.919, "share_of_its_oxygens_on_Si": 0.32, "share_of_its_oxygens_on_Hf": 0.47}}, "Si_O_Si_bridges": 40, "oxygens_on_one_Si": 16, "O_O_bonds": 0}, "structure_from_the_learned_potentials": {"cell_angstrom": [10.5, 10.5, 30.0], "elements": "Si O Si O O O O O O Si O O Si O O O Si O O O Si O O O Si O O O O O Si O Si Si Si Si Si Si O O O O O Si Si O O O Si O O Si O Si Si O O Si O Si O O O O Si O O O O O Si O O O O Hf O O O O Hf O O Hf O Hf Hf O O O O O Hf O Hf O Hf O Hf Hf Hf O Hf O Hf O Hf O Hf O O Hf O O Hf O Hf O O O O O O Hf Hf Hf Hf O O O O Hf O O O O O O O O O Hf O O O O O O Nb O O O O O Ce Nb Nb O O O O O O O Ce Ce Nb O Ce O", "tags": "11010110011110111000000011111010111100011100100100101001100110111001000112222112122212121111211211121212221122211211221112111221122222221111221211111111111111111111111111", "positions_angstrom": [[8.642, 5.677, 11.497], [9.256, 2.25, 13.764], [9.562, 9.841, 6.703], [5.894, 0.489, 16.33], [8.583, 8.67, 6.095], [9.536, 4.497, 10.785], [0.666, 3.319, 12.444], [3.155, 3.699, 8.258], [9.185, 4.072, 5.998], [2.396, 6.688, 10.794], [0.697, 10.364, 9.568], [10.254, 0.761, 11.816], [7.842, 8.235, 9.919], [2.905, 9.26, 7.991], [2.88, 9.852, 10.819], [6.506, 2.724, 10.656], [2.015, 9.367, 9.502], [1.441, 1.63, 7.694], [7.373, 2.01, 6.178], [2.531, 6.176, 7.708], [7.741, 3.559, 6.629], [5.068, 5.57, 7.988], [2.299, 7.861, 5.767], [6.284, 1.317, 8.449], [0.088, 1.847, 12.96], [1.23, 3.126, 9.982], [8.95, 9.392, 10.189], [3.097, 7.522, 11.987], [9.036, 4.775, 14.941], [8.574, 0.166, 7.72], [6.332, 8.933, 12.513], [7.752, 3.458, 8.285], [3.316, 9.129, 12.229], [7.347, 2.27, 9.373], [8.443, 3.228, 14.753], [4.461, 0.442, 17.153], [7.122, 0.737, 7.193], [2.515, 6.272, 6.09], [0.587, 4.054, 7.713], [2.595, 9.431, 13.673], [7.299, 9.868, 13.403], [3.54, 5.791, 10.054], [2.121, 0.061, 5.79], [1.067, 1.28, 6.125], [5.309, 6.542, 14.115], [4.037, 5.784, 5.613], [10.129, 0.573, 5.79], [1.659, 7.8, 9.851], [3.575, 5.255, 8.542], [0.416, 9.106, 7.215], [6.886, 3.202, 14.323], [7.108, 8.424, 6.794], [7.271, 5.055, 12.042], [5.492, 5.781, 6.427], [1.964, 9.177, 6.665], [6.648, 8.637, 10.942], [4.839, 9.554, 12.501], [1.657, 3.068, 8.43], [7.347, 8.009, 8.353], [0.586, 4.161, 11.052], [8.45, 6.814, 10.368], [6.373, 9.893, 6.634], [8.865, 7.846, 15.062], [1.35, 5.564, 11.281], [9.768, 0.285, 10.312], [0.985, 2.749, 5.416], [1.237, 5.369, 5.542], [8.759, 1.512, 9.86], [6.233, 7.219, 6.161], [6.572, 4.59, 6.101], [0.334, 4.105, 6.113], [6.319, 7.517, 13.332], [7.531, 1.589, 20.881], [2.287, 8.108, 22.764], [0.524, 3.175, 24.579], [4.036, 6.994, 23.051], [5.781, 5.588, 22.565], [0.483, 1.282, 20.882], [2.446, 9.166, 20.086], [7.54, 0.368, 24.516], [5.8, 0.498, 20.143], [4.032, 3.179, 24.577], [0.53, 0.366, 24.522], [4.029, 1.744, 23.052], [7.543, 4.512, 20.899], [0.536, 6.992, 23.057], [9.291, 5.495, 20.467], [7.528, 3.178, 24.575], [2.838, 7.156, 16.933], [9.147, 3.832, 19.074], [5.764, 6.884, 18.809], [1.402, 1.519, 13.872], [9.278, 4.327, 24.152], [7.614, 6.993, 20.795], [7.125, 3.263, 19.386], [2.274, 0.331, 22.567], [2.424, 0.644, 20.172], [4.684, 5.406, 13.192], [2.017, 5.097, 16.814], [2.278, 4.326, 24.152], [2.444, 4.71, 20.579], [5.78, 2.859, 22.757], [7.577, 7.933, 18.706], [4.028, 5.618, 24.518], [0.526, 1.741, 23.05], [4.042, 8.427, 24.579], [5.807, 5.762, 20.507], [2.037, 5.604, 18.881], [5.781, 4.328, 24.146], [7.535, 8.427, 24.577], [5.786, 8.111, 22.755], [9.172, 4.639, 17.149], [0.405, 6.858, 20.875], [9.279, 5.587, 22.571], [0.411, 2.681, 19.182], [9.352, 1.241, 18.774], [9.289, 9.58, 24.148], [9.289, 8.109, 22.764], [1.326, 0.888, 18.378], [5.991, 5.846, 15.433], [7.328, 9.598, 19.942], [0.54, 8.424, 24.584], [7.056, 4.408, 17.672], [4.936, 6.732, 16.911], [9.122, 0.156, 20.44], [7.531, 1.743, 23.046], [5.789, 9.576, 24.147], [5.273, 4.049, 19.783], [0.14, 6.0, 16.44], [5.783, 0.335, 22.565], [7.527, 5.62, 24.524], [7.536, 6.994, 23.051], [4.032, 0.368, 24.52], [2.277, 2.855, 22.767], [9.284, 0.334, 22.561], [2.272, 5.583, 22.569], [2.08, 4.408, 14.891], [1.18, 7.427, 14.533], [4.137, 1.332, 20.971], [6.474, 8.204, 16.895], [0.53, 5.616, 24.529], [2.287, 9.577, 24.152], [4.077, 4.842, 16.97], [9.278, 2.862, 22.759], [8.513, 2.836, 16.316], [3.507, 9.913, 16.297], [3.378, 3.318, 12.117], [8.96, 6.398, 18.565], [2.505, 8.576, 15.41], [9.606, 0.358, 15.868], [10.18, 9.271, 19.464], [4.387, 10.416, 18.721], [4.343, 2.666, 14.438], [4.22, 7.524, 14.935], [5.574, 3.177, 16.353], [2.669, 3.015, 13.765], [9.992, 6.586, 14.572], [8.65, 9.264, 17.524], [0.597, 3.704, 17.418], [0.469, 4.218, 20.697], [9.528, 6.302, 12.738], [3.909, 6.299, 20.946], [2.393, 2.863, 19.764], [1.052, 9.034, 16.854], [5.666, 3.679, 12.382], [1.342, 7.797, 19.107], [10.284, 10.352, 17.457], [6.234, 1.679, 18.647], [7.564, 9.722, 15.572], [3.967, 1.986, 17.06]]}, "structure_after_r2SCAN": {"cell_angstrom": [10.5, 10.5, 30.0], "elements": "Si O Si O O O O O O Si O O Si O O O Si O O O Si O O O Si O O O O O Si O Si Si Si Si Si Si O O O O O Si Si O O O Si O O Si O Si Si O O Si O Si O O O O Si O O O O O Si O O O O Hf O O O O Hf O O Hf O Hf Hf O O O O O Hf O Hf O Hf O Hf Hf Hf O Hf O Hf O Hf O Hf O O Hf O O Hf O Hf O O O O O O Hf Hf Hf Hf O O O O Hf O O O O O O O O O Hf O O O O O O Nb O O O O O Ce Nb Nb O O O O O O O Ce Ce Nb O Ce O", "tags": "11010110011110111000000011111010111100011100100100101001100110111001000112222112122212121111211211121212221122211211221112111221122222221111221211111111111111111111111111", "positions_angstrom": [[8.545, 5.569, 11.422], [9.128, 2.1, 13.646], [9.562, 9.841, 6.703], [5.751, 0.278, 16.137], [8.583, 8.67, 6.095], [9.455, 4.432, 10.664], [0.533, 3.255, 12.383], [3.155, 3.699, 8.258], [9.185, 4.072, 5.998], [2.328, 6.641, 10.761], [0.64, 10.311, 9.505], [10.229, 0.647, 11.768], [7.78, 8.201, 9.917], [2.905, 9.26, 7.991], [2.794, 9.824, 10.797], [6.491, 2.691, 10.62], [1.968, 9.328, 9.468], [1.441, 1.63, 7.694], [7.373, 2.01, 6.178], [2.531, 6.176, 7.708], [7.741, 3.559, 6.629], [5.068, 5.57, 7.988], [2.299, 7.861, 5.767], [6.284, 1.317, 8.449], [-0.003, 1.761, 12.887], [1.197, 3.085, 9.965], [8.894, 9.342, 10.196], [3.025, 7.476, 11.95], [8.922, 4.577, 14.845], [8.574, 0.166, 7.72], [6.202, 8.887, 12.43], [7.752, 3.458, 8.285], [3.201, 9.08, 12.194], [7.357, 2.256, 9.357], [8.315, 3.038, 14.663], [4.354, 0.196, 17.008], [7.122, 0.737, 7.193], [2.515, 6.272, 6.09], [0.587, 4.054, 7.713], [2.419, 9.341, 13.605], [7.197, 9.809, 13.296], [3.506, 5.766, 10.054], [2.121, 0.061, 5.79], [1.067, 1.28, 6.125], [5.173, 6.437, 13.96], [4.037, 5.784, 5.613], [10.129, 0.573, 5.79], [1.613, 7.757, 9.803], [3.575, 5.255, 8.542], [0.416, 9.106, 7.215], [6.757, 3.014, 14.25], [7.108, 8.424, 6.794], [7.19, 4.954, 12.0], [5.492, 5.781, 6.427], [1.964, 9.177, 6.665], [6.532, 8.617, 10.867], [4.719, 9.524, 12.475], [1.657, 3.068, 8.43], [7.347, 8.009, 8.353], [0.497, 4.115, 10.996], [8.34, 6.766, 10.368], [6.373, 9.893, 6.634], [8.732, 7.633, 14.944], [1.27, 5.514, 11.222], [9.729, 0.223, 10.266], [0.985, 2.749, 5.416], [1.237, 5.369, 5.542], [8.751, 1.484, 9.844], [6.233, 7.219, 6.161], [6.572, 4.59, 6.101], [0.334, 4.105, 6.113], [6.184, 7.471, 13.246], [7.372, 1.319, 20.706], [2.117, 7.802, 22.587], [0.354, 2.868, 24.402], [3.866, 6.688, 22.874], [5.612, 5.281, 22.388], [0.31, 1.02, 20.718], [2.312, 8.906, 19.875], [7.37, 0.061, 24.339], [5.645, 0.225, 19.968], [3.862, 2.872, 24.401], [0.361, 0.059, 24.345], [3.86, 1.437, 22.876], [7.389, 4.233, 20.73], [0.366, 6.685, 22.881], [9.133, 5.217, 20.305], [7.358, 2.871, 24.398], [2.702, 6.931, 16.798], [9.012, 3.572, 18.912], [5.612, 6.615, 18.65], [1.305, 1.448, 13.804], [9.109, 4.021, 23.976], [7.451, 6.71, 20.624], [7.01, 2.976, 19.223], [2.105, 0.024, 22.391], [2.234, 0.377, 20.039], [4.552, 5.336, 12.995], [1.899, 4.887, 16.667], [2.108, 4.02, 23.976], [2.294, 4.43, 20.414], [5.61, 2.552, 22.581], [7.411, 7.678, 18.571], [3.859, 5.312, 24.342], [0.356, 1.434, 22.874], [3.872, 8.12, 24.402], [5.646, 5.46, 20.323], [1.879, 5.363, 18.734], [5.611, 4.022, 23.97], [7.366, 8.121, 24.4], [5.617, 7.804, 22.579], [9.062, 4.432, 17.022], [0.244, 6.583, 20.695], [9.109, 5.281, 22.395], [0.276, 2.432, 19.001], [9.198, 0.985, 18.61], [9.119, 9.273, 23.972], [9.12, 7.802, 22.587], [1.175, 0.621, 18.22], [5.851, 5.701, 15.251], [7.178, 9.331, 19.793], [0.371, 8.117, 24.408], [6.919, 4.178, 17.525], [4.796, 6.524, 16.757], [8.961, -0.104, 20.278], [7.362, 1.437, 22.87], [5.619, 9.27, 23.971], [5.139, 3.749, 19.58], [0.028, 5.82, 16.355], [5.614, 0.028, 22.388], [7.357, 5.313, 24.348], [7.366, 6.688, 22.875], [3.863, 0.061, 24.344], [2.107, 2.549, 22.59], [9.115, 0.027, 22.384], [2.102, 5.276, 22.392], [1.927, 4.345, 14.716], [1.064, 7.241, 14.387], [3.969, 1.027, 20.792], [6.326, 7.986, 16.773], [0.36, 5.31, 24.353], [2.118, 9.27, 23.976], [3.954, 4.628, 16.818], [9.108, 2.555, 22.582], [8.411, 2.61, 16.212], [3.368, 9.692, 16.183], [3.287, 3.183, 11.988], [8.812, 6.15, 18.41], [2.355, 8.384, 15.288], [9.489, 0.136, 15.716], [10.031, 9.017, 19.325], [4.331, 10.091, 18.538], [4.202, 2.602, 14.36], [4.062, 7.367, 14.794], [5.437, 2.945, 16.275], [2.556, 2.935, 13.631], [9.895, 6.391, 14.481], [8.517, 9.008, 17.386], [0.486, 3.484, 17.262], [0.322, 3.946, 20.524], [9.46, 6.125, 12.66], [3.753, 5.996, 20.769], [2.248, 2.588, 19.596], [0.908, 8.798, 16.701], [5.572, 3.567, 12.326], [1.172, 7.531, 18.933], [10.134, 10.114, 17.309], [6.098, 1.417, 18.464], [7.436, 9.492, 15.442], [3.826, 1.731, 16.956]]}, "run_times": ["melt and quench of 2 cells with the learned potential PET-MAD, 64 runs (170 atoms): 2,594 to 6,460 s each on 4 vCPUs (AMD EPYC, Intel Xeon).", "r²SCAN relaxation, 128 runs (170 atoms): 470 to 13,228 s each on 16 vCPUs (AMD EPYC, Intel Xeon).", "HSE06 single point, 4 runs (170 atoms): 803 to 1,091 s each on 16 vCPUs (AMD EPYC)."]}